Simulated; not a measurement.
{"material": "amorphous Si₈₆N₁₄ at 2.564 g/cm³", "nominal_atomic_percent": {"N": 14.0, "Si": 86.0}, "how_its_cells_were_made": "Learned potentials (NEPs) cooled 6 melts of about 100 atoms (starting temperature 2700 to 3100 K) at 4.7 to 78 K/ps, at the stated density. Of several coolings of each, the amorphous one of lowest energy was annealed by the learned potential PET-MAD. The amorphous ones were 6 from NEP89. VASP, in r²SCAN+rVV10 without spin, then relaxed each glass's atoms at 0 K. Springs hindered gas molecules from forming while it was hot. The density is an input. So fast a quench leaves far more dangling bonds than a real film has, and the composition may really crystallise or unmix.", "cell": "Number 3 of 6. One cell's values scatter about the glass's.", "atoms_in_the_cell": {"N": 14, "Si": 86}, "structure": {"method": "A learned potential's quench, last relaxed in r²SCAN+rVV10 by our DFT code.", "cubic_cell_side_angstrom": 11.914, "positions_angstrom": {"N": [[1.44, 5.51, 9.8], [7.92, 0.78, 5.21], [10.91, 8.32, 11.58], [1.74, 7.63, 0.22], [5.66, 1.07, 0.45], [0.01, 6.11, 7.47], [5.07, 0.4, 5.47], [6.22, 2.92, 5.71], [0.51, 8.06, 9.45], [6.13, 1.76, 3.23], [9.1, 3.35, 5.09], [10.52, 6.1, 9.83], [4.44, 11.58, 2.76], [6.92, 4.57, 3.67]], "Si": [[10.1, 3.53, 11.85], [9.52, 8.82, 8.15], [5.67, 7.11, 1.59], [7.69, 4.42, 8.93], [11.43, 10.31, 2.44], [5.48, 9.1, 4.98], [11.79, 9.52, 8.69], [7.3, 5.58, 6.92], [4.9, 1.39, 9.19], [10.17, 8.78, 1.19], [9.92, 4.46, 9.68], [8.12, 2.93, 1.13], [2.88, 3.16, 4.32], [4.64, 4.56, 8.71], [0.13, 6.4, 9.14], [3.44, 10.63, 1.67], [11.76, 7.59, 4.66], [4.88, 5.76, 11.72], [8.54, 0.44, 8.61], [1.36, 2.58, 9.02], [9.1, 1.11, 2.33], [10.66, 3.89, 5.76], [4.61, 3.61, 5.94], [3.89, 0.38, 6.77], [5.0, 5.78, 6.65], [11.12, 0.47, 1.42], [1.35, 10.81, 10.65], [0.64, 8.56, 11.15], [1.8, 7.33, 1.97], [4.14, 7.19, 4.93], [8.58, 7.54, 4.16], [3.36, 7.57, 11.42], [9.81, 7.57, 10.42], [7.46, 9.53, 3.81], [0.38, 5.54, 2.63], [8.75, 11.7, 10.84], [4.24, 1.57, 11.46], [7.67, 11.04, 2.02], [2.02, 7.86, 5.57], [10.41, 6.97, 2.73], [7.2, 1.45, 11.53], [7.5, 4.08, 5.24], [1.53, 5.86, 6.61], [10.7, 0.95, 7.77], [2.42, 0.32, 0.34], [4.88, 10.99, 8.73], [11.18, 3.24, 8.02], [3.81, 6.35, 2.75], [11.18, 9.21, 6.23], [3.66, 3.8, 0.01], [1.49, 1.27, 4.2], [8.04, 10.46, 7.48], [0.32, 3.82, 0.92], [8.42, 11.02, 5.29], [7.87, 7.26, 11.63], [5.81, 0.48, 2.08], [10.65, 10.83, 4.66], [8.78, 7.27, 6.52], [5.98, 9.47, 7.28], [1.71, 9.55, 2.9], [6.53, 6.05, 10.11], [1.08, 1.69, 1.83], [4.4, 11.08, 4.42], [6.23, 3.38, 2.58], [3.43, 2.55, 7.81], [1.6, 4.1, 10.82], [5.78, 8.02, 9.08], [3.91, 4.02, 2.35], [6.13, 9.82, 10.63], [2.75, 5.79, 8.62], [3.48, 7.93, 9.15], [2.13, 10.99, 4.83], [7.08, 2.18, 9.27], [6.34, 1.41, 4.93], [4.78, 9.09, 0.52], [8.19, 9.75, 0.15], [10.58, 1.17, 11.22], [1.61, 9.83, 6.79], [11.35, 0.99, 5.45], [10.73, 6.14, 6.21], [9.28, 1.69, 4.58], [2.76, 10.11, 8.87], [0.22, 0.61, 9.56], [8.98, 5.68, 1.1], [7.37, 6.04, 2.84], [0.92, 4.46, 4.72]]}}, "density": {"method": "It's an input.", "g_per_cm3": 2.56}, "pressure": {"method": "The static pressure at that density, in r²SCAN+rVV10 by our DFT code.", "known_error": "It was within 1.5 GPa of VASP's in 19 films. It depends on the quench, and isn't a prediction of a deposited film's stress.", "gpa": 2.0}, "thermal_conductivity": {"method": "Calculated by the harmonic theory of Allen and Feldman, in r²SCAN+rVV10 without spin, by our plane-wave PAW DFT code. That relaxed the cell's atoms again at its volume, to 0.003 eV/Å, and found its force constants by perturbation theory, at 500 eV and the k-point (¼, ¼, ¼). They were interpolated to 4×4×4 wavevectors. The long-ranged forces of the Born charges are left out in this cell, where the filled and empty levels at that k-point, which may be a defect's, lie within 0.5 eV, and the levels there are smeared by 0.05 eV. A mode's diffusivity sums its couplings to the others by the heat flux, and we gave that sum's delta function a Gaussian's standard deviation of 1.2 meV, which is four spacings of the lower half of the modes. The modes have Bose–Einstein statistics, and the structure is frozen at every temperature. Anharmonicity, the long free paths of sound waves, any electrons' heat and a film's interfaces are left out.", "known_error": "It failed its check, and can read far too low. For 17 films of silicon nitride, silicon and carbon at room temperature, it gave a median 0.7 of the measured value, and 0.4 to 1.0 for eight in ten. It told them apart no better than one constant does. Hydrogenated silicon came out at a third of the measured value, and a bulk diamond-like carbon at under a tenth. Three carbon films read 0.8 to 1.5 at room temperature, and 0.4 to 0.9 at 100 K.", "cautions": ["Some of these results are doubtful; see the notes after them."], "at_300_k_w_per_m_k": 0.754, "along_x_y_and_z_at_300_k_w_per_m_k": [0.757, 0.731, 0.775], "by_temperature_w_per_m_k": {"100 K": 0.431, "150 K": 0.581, "200 K": 0.669, "250 K": 0.721, "300 K": 0.754, "400 K": 0.791, "500 K": 0.81, "600 K": 0.82}, "notes_on_the_results": {"cautions": ["In this cell, halving or doubling the Gaussian changes the value at 100 K by 12%."]}}, "run_times": ["r²SCAN+rVV10 relaxation, perturbation theory and Allen–Feldman sums in our DFT code (100 atoms): 622 s on 16 vCPUs (AMD EPYC)."]}